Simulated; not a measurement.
{"material": "amorphous Ta₂O₅", "defect": "Bi in place of Ta", "method": "These results are calculated by density functional theory, in the hybrid HSE06 unless a key names another functional. The film is modelled by 6 periodic cells, with no surface, which were chosen from 8 for a low energy and a wide gap. First the learned potential PET-MAD-S 1.6 quenched them from the melt at about 70 K/ps, with springs to keep hot anions from pairing. r²SCAN then aged each by keeping whichever of over 100 local disturbances lowered it, and r²SCAN+rVV10 relaxed it to zero stress. Plain r²SCAN then relaxed its atoms once more. Each site is a random Ta atom of a cell. The film only relaxes about the defect, and isn't melted or annealed with it, so an impurity that was there during growth may be bonded otherwise. Our plane-wave PAW DFT code relaxed each charge at fixed volume and spin, first in r²SCAN (500 eV) from distorted starts and from the neighbouring charges' structures, and then in HSE06 (450 eV) from the best of those, at Γ. Spin–orbit coupling and zero-point motion are left out. Charged cells have Kumagai and Oba's correction, and vertical levels that of Gake et al., both in our own code, with the film's dielectric constants from perturbation theory in r²SCAN, at Γ in one to three of its cells.", "known_error": "In our tests, mostly on vacancies, H and main-group guests in oxides and nitrides, a site's thermodynamic level in HSE06 moved by 0.05 eV in VASP at the same structures (root mean square), by 0.2 in a cell four times as large, and by 0.2 with 60% more starts, which moved a mean of six sites by 0.1. Most hardly moved, and a few by 1 eV or more. Those starts moved HSE06's vertical levels by 0.4 eV, and formation energies in both HSE06 and r²SCAN by 0.2, apart from two sites in Si₃N₄. Where we compared them, HSE06's gaps of such cells lay from about 1.5 eV under measured ones (SiO₂ and AlN) to about 1 over (Nb₂O₅), so whether a level near an edge is in a real film's gap isn't settled.", "check_against_measurements": "In HSE06, eleven vertical levels in amorphous oxides were 0.9 eV from measured absorption, photoemission and detrapping energies (root mean square), which misses our bar of 0.6, though an absorption also has the attraction that these leave out. The error in a change was 1.2 eV, against 2.1 for predicting none. HSE06's thermodynamic levels in two silicate glasses failed against redox potentials in melts: under 80% of pairs were in order, and changes were worse than predicting none. A melt compensates each charge and these cells don't, and the errors follow the defect's charge, by about 1 eV for each unit.", "definitions": "A level is the Fermi level at which two relaxed charges are equal in energy, whatever barrier lies between them. A vertical level keeps the atoms of its first charge, and has no attraction between electron and hole. Each method's edges are its own highest filled and lowest empty levels of the same cell with nothing added. They can be tail states, and they and the film's own traps can lie on the miscoordinated atoms that a fast quench leaves. U is the level at which a charge gains an electron less that at which it loses one. It is given only at sites where every carrier is on or beside the defect, and the spin on the Bi changes in both steps with no bond between anions made or broken, so its mean needn't be the difference of the mean levels. A carrier counts as spread if under about half of it lies in a sphere of 15 atoms' volume. So small a cell can't hold a shallow, hydrogen-like state. A state with no unpaired electron is spin-restricted. Each method has its own state of each charge, which is the lowest that it found, except that one with a spread carrier has to be 0.7 eV lower to count, and one with a carrier trapped elsewhere 0.5 eV. Charges that weren't tried can be lower, as the film itself can trap further carriers. A bond is any contact within 0.45 Å of the covalent radii's sum that no third atom bridges at over 80°. Formation energies have the Fermi level at the method's own valence edge, and exchange atoms with rhombohedral Bi and bcc Ta. They leave out what the glass itself gained, where undoing the defect shows a gain. If the Bi held all the change, its formal valence would be the charge plus 5. An atom's spin or share is that in its Voronoi cell.", "charges_tried": ["+1", "0", "−1", "−2", "−3"], "site": "5 of 6", "place_angstrom": [2.57, 3.99, 7.44], "bonds_of_the_Ta_that_was_there_in_r2scan": "O at 1.85, O at 1.89, O at 1.91, O at 1.95, O at 1.97 Å", "the_host_cells_atoms_by_number_of_bonds_in_r2scan": {"O": {"2": 46, "3": 28, "4": 1}, "Ta": {"5": 4, "6": 22, "7": 4}}, "structure_before_relaxing_made_from_the_r2scan_host": {"lattice_angstrom": [[11.188, -0.169, 0.145], [-0.169, 11.082, -0.002], [0.145, -0.003, 11.201]], "positions_angstrom": {"O1": [6.1, 0.51, 3.44], "O2": [3.11, 2.19, 7.35], "O3": [4.38, 4.87, 0.02], "O4": [6.13, 5.09, 5.58], "O5": [0.82, 10.47, 2.0], "O6": [4.6, 9.61, 4.82], "O7": [9.09, 10.78, 1.97], "O8": [0.57, 0.98, 8.39], "O9": [0.73, 4.13, 7.54], "O10": [9.71, 7.68, 3.4], "O11": [3.5, 2.63, 1.59], "O12": [9.59, 8.35, 9.29], "O13": [4.01, 9.97, 1.25], "O14": [8.76, 10.92, 9.41], "O15": [4.6, 9.09, 10.07], "O16": [3.33, 5.51, 2.93], "O17": [3.1, 0.1, 9.02], "O18": [5.71, 1.5, 1.23], "O19": [4.59, 2.23, 10.13], "O20": [6.05, 4.83, 8.09], "O21": [6.39, 0.8, 9.21], "O22": [9.71, 0.14, 6.88], "O23": [9.81, 6.3, 5.38], "O24": [10.11, 3.0, 6.06], "O25": [3.86, 6.84, 5.2], "O26": [0.37, 4.98, 4.87], "O27": [10.15, 3.55, 3.37], "O28": [6.95, 10.17, 12.5], "O29": [2.79, 3.98, 9.33], "O30": [-0.03, 6.55, 7.56], "O31": [8.14, 2.35, 8.05], "O32": [9.14, 8.61, 0.85], "O33": [0.93, 9.66, 8.52], "O34": [7.57, 3.11, 5.21], "O35": [7.09, 9.66, 7.77], "O36": [0.01, 6.6, 10.35], "O37": [0.49, 1.55, 3.14], "O38": [0.89, 6.17, 2.88], "O39": [8.79, 1.08, 3.94], "O40": [1.52, 7.44, 5.15], "O41": [5.89, 5.18, 2.36], "O42": [2.36, 9.25, 3.44], "O43": [8.45, 7.59, 7.0], "O44": [1.82, 1.86, 10.88], "O45": [2.09, 7.64, 9.39], "O46": [1.74, 10.23, 5.74], "O47": [2.69, 7.3, 1.06], "O48": [7.92, 6.28, 9.79], "O49": [4.79, 10.83, 7.16], "O50": [7.19, 0.45, 6.14], "O51": [6.9, 3.79, 10.48], "O52": [0.43, 8.21, 1.3], "O53": [1.65, 4.66, 0.56], "O54": [2.71, 4.32, 5.5], "O55": [5.72, 6.98, 11.16], "O56": [10.16, 5.57, 1.59], "O57": [7.99, 1.14, 0.3], "O58": [3.09, 0.8, 3.71], "O59": [7.5, 2.82, 2.52], "O60": [0.53, 1.07, 5.44], "O61": [8.24, 5.35, 3.58], "O62": [7.25, 9.03, 10.39], "O63": [5.06, 3.07, 3.88], "O64": [3.33, 8.65, 7.23], "O65": [7.87, 9.23, 5.02], "O66": [10.68, -0.37, -0.19], "O67": [5.18, 7.85, 2.11], "O68": [5.91, 7.12, 8.54], "O69": [3.61, 5.64, 7.52], "O70": [5.64, 2.48, 7.24], "O71": [10.62, 9.77, 4.23], "O72": [2.04, 9.85, 10.88], "O73": [10.64, 8.9, 6.71], "O74": [8.71, 4.79, 7.34], "O75": [5.92, 7.94, 6.22], "Ta76": [8.67, 10.23, 11.2], "Ta77": [4.54, 1.67, 2.87], "Ta78": [6.48, 2.0, 10.72], "Ta79": [6.83, 4.14, 3.71], "Ta80": [2.9, 3.38, -0.1], "Ta81": [3.0, 8.69, 5.35], "Ta82": [1.21, 0.3, 10.06], "Ta83": [7.77, 7.99, 8.67], "Ta84": [10.18, 5.46, 3.55], "Ta85": [0.65, 6.26, 0.85], "Ta86": [8.11, 0.46, 7.83], "Ta87": [3.06, 9.19, 9.05], "Ta88": [5.53, 8.94, 0.55], "Ta89": [11.35, 10.69, 7.07], "Ta90": [5.21, 6.3, 6.72], "Ta91": [6.24, 5.57, 9.9], "Ta92": [4.51, 6.12, 1.58], "Ta93": [7.18, 3.6, 6.96], "Ta94": [10.26, 9.18, 2.29], "Ta95": [4.57, 1.22, 8.19], "Ta96": [10.3, 2.02, 4.45], "Ta97": [7.61, 0.88, 2.38], "Ta98": [10.47, 4.8, 6.7], "Ta99": [0.14, 7.77, 8.89], "Ta100": [9.44, 8.26, 5.37], "Ta101": [1.36, 0.01, 3.9], "Ta102": [2.2, 5.79, 4.43], "Ta103": [6.16, 9.85, 5.91], "Ta104": [2.3, 9.15, 1.49], "Bi105": [2.57, 3.99, 7.44]}}, "gap_in_hse06_ev": 4.89, "gap_in_r2scan_ev": 3.77, "levels": [{"charges": "+1/0", "above_valence_edge_in_hse06_ev": 2.14, "below_conduction_edge_in_hse06_ev": 2.75, "above_valence_edge_in_r2scan_ev": 1.33, "notes_on_hse06": ["Here a carrier lies mainly on the film's atoms beyond the defect's first neighbours at charge +1, in a trap that the film has anyway or that the defect made."]}, {"charges": "0/−1", "above_valence_edge_in_hse06_ev": 2.82, "below_conduction_edge_in_hse06_ev": 2.07, "above_valence_edge_in_r2scan_ev": 1.87, "notes_on_hse06": ["Here the spin changes on the atoms beside the Bi, and hardly on the Bi itself."]}, {"charges": "−1/−2", "above_valence_edge_in_hse06_ev": 1.52, "below_conduction_edge_in_hse06_ev": 3.37, "above_valence_edge_in_r2scan_ev": 0.74, "notes_on_hse06": ["Here the spin changes on the atoms beside the Bi, and hardly on the Bi itself."]}, {"charges": "−2/−3", "above_valence_edge_in_hse06_ev": 5.1, "below_conduction_edge_in_hse06_ev": -0.22, "above_valence_edge_in_r2scan_ev": 3.97, "notes_on_hse06": ["Here it lies above the conduction edge, so charge −3 is at best metastable."]}, {"charges": "0/−2", "above_valence_edge_in_hse06_ev": 2.17, "below_conduction_edge_in_hse06_ev": 2.72, "above_valence_edge_in_r2scan_ev": 1.3}], "vertical_levels": [{"from_charge": "0", "to_charge": "+1", "above_valence_edge_in_hse06_ev": 0.22, "below_conduction_edge_in_hse06_ev": 4.67}, {"from_charge": "−1", "to_charge": "0", "above_valence_edge_in_hse06_ev": 0.56, "below_conduction_edge_in_hse06_ev": 4.33}, {"from_charge": "−1", "to_charge": "−2", "above_valence_edge_in_hse06_ev": 4.17, "below_conduction_edge_in_hse06_ev": 0.72}], "states_in_hse06": [{"charge": "+1", "unpaired_electrons": 1, "carriers": "some trapped elsewhere in the film", "lowest_of_the_charges_tried_at_fermi_levels": "below 2.14 eV", "formation_energy_in_r2scan_ev": 6.33, "correction_included_in_hse06_ev": 0.12, "bonds_of_the_added_Bi": "O at 2.07, O at 2.11, O at 2.24, O at 2.57 Å", "new_bonds_between_anions": ["O9–O26 at 1.29 Å"], "atoms_with_most_spin": [{"atom": "O9", "spin": 0.5, "from_the_added_atom_angstrom": 3.9, "bonds": "O at 1.29, Ta at 2.10 Å"}, {"atom": "O26", "spin": 0.5, "from_the_added_atom_angstrom": 2.6, "bonds": "O at 1.29, Ta at 2.21 Å"}], "other_minima": [{"uncorrected_energy_over_this_in_hse06_ev": 1.03, "unpaired_electrons": 1, "carriers": "on or beside the defect"}, {"uncorrected_energy_over_this_in_hse06_ev": 1.48, "unpaired_electrons": 1, "carriers": "on or beside the defect"}], "unpaired_electrons_tried_in_either_method": [1], "starts": {"HSE06": 3, "r²SCAN": 20}, "largest_force_ev_per_angstrom": 0.024, "relaxed_positions_of_atoms_that_moved_over_0.15_angstrom": {"O2": [3.32, 1.62, 7.01], "O3": [4.23, 4.87, -0.05], "O4": [6.05, 4.99, 5.43], "O6": [4.77, 9.56, 5.0], "O9": [-1.14, 4.64, 8.73], "O11": [3.49, 2.59, 1.42], "O12": [9.89, 8.21, 9.37], "O17": [3.14, 0.19, 9.23], "O20": [6.04, 4.8, 7.86], "O21": [6.57, 0.83, 9.24], "O23": [10.11, 6.24, 5.34], "O24": [10.27, 3.05, 6.23], "O25": [3.91, 7.0, 5.13], "O26": [-0.04, 4.01, 8.5], "O27": [10.13, 3.74, 3.65], "O29": [2.85, 3.75, 9.1], "O30": [0.3, 6.46, 7.6], "O31": [8.25, 2.32, 7.89], "O35": [7.26, 9.52, 7.89], "O36": [0.39, 6.7, 10.47], "O38": [0.81, 5.91, 3.04], "O40": [1.54, 7.52, 4.96], "O41": [5.87, 5.07, 2.21], "O42": [2.43, 9.45, 3.42], "O43": [8.7, 7.55, 7.03], "O45": [2.37, 7.76, 9.31], "O48": [7.36, 6.46, 9.33], "O49": [4.74, 10.41, 7.71], "O50": [7.02, 0.24, 6.33], "O51": [6.73, 3.87, 10.31], "O52": [0.47, 8.17, 1.57], "O54": [0.92, 4.82, 5.48], "O58": [3.02, 0.94, 3.64], "O61": [8.07, 5.47, 3.58], "O62": [7.38, 8.91, 10.48], "O64": [3.13, 8.67, 7.1], "O65": [7.88, 9.04, 5.12], "O68": [4.47, 6.33, 8.54], "O69": [3.34, 4.93, 6.18], "O73": [10.84, 8.84, 6.71], "O74": [8.53, 4.9, 6.93], "O75": [5.9, 7.67, 6.67], "Ta80": [2.84, 3.31, -0.27], "Ta83": [8.14, 8.04, 8.78], "Ta84": [9.93, 5.6, 3.37], "Ta85": [0.81, 6.21, 1.01], "Ta87": [3.3, 9.38, 8.91], "Ta90": [4.95, 6.04, 6.65], "Ta91": [5.71, 5.53, 9.73], "Ta98": [10.4, 4.86, 6.84], "Ta99": [0.53, 7.71, 8.91], "Ta100": [9.59, 8.18, 5.45], "Ta102": [2.25, 5.84, 4.6], "Ta103": [6.31, 9.51, 6.09], "Bi105": [2.14, 3.31, 7.17]}}, {"charge": "0", "unpaired_electrons": 0, "lowest_of_the_charges_tried_at_fermi_levels": "above 2.14 eV and below 2.17 eV", "formation_energy_in_r2scan_ev": 7.66, "bonds_of_the_added_Bi": "O at 2.09, O at 2.12, O at 2.39, O at 2.48 Å", "new_bonds_between_anions": ["O26–O54 at 1.45 Å"], "unpaired_electrons_tried_in_either_method": [0], "starts": {"HSE06": 1, "r²SCAN": 16}, "largest_force_ev_per_angstrom": 0.049, "relaxed_positions_of_atoms_that_moved_over_0.15_angstrom": {"O2": [3.25, 1.68, 7.15], "O3": [4.22, 4.9, 0.0], "O6": [4.75, 9.56, 4.98], "O9": [-0.19, 4.06, 8.36], "O10": [9.58, 7.78, 3.41], "O12": [9.84, 8.26, 9.38], "O17": [3.14, 0.16, 9.29], "O20": [5.9, 4.79, 7.91], "O21": [6.53, 0.83, 9.28], "O23": [10.0, 6.32, 5.32], "O25": [3.96, 6.98, 5.05], "O26": [0.79, 4.97, 5.59], "O27": [10.12, 3.8, 3.48], "O29": [2.83, 3.82, 9.21], "O30": [0.16, 6.55, 7.6], "O35": [7.21, 9.55, 7.92], "O36": [0.36, 6.71, 10.48], "O38": [0.77, 5.97, 3.07], "O39": [8.9, 1.27, 3.92], "O40": [1.58, 7.47, 4.98], "O42": [2.41, 9.44, 3.41], "O43": [8.65, 7.59, 7.04], "O45": [2.33, 7.75, 9.28], "O48": [7.31, 6.49, 9.34], "O49": [4.69, 10.43, 7.69], "O50": [7.01, 0.26, 6.32], "O51": [6.71, 3.89, 10.31], "O52": [0.46, 8.2, 1.58], "O54": [1.37, 3.92, 4.78], "O56": [10.1, 5.78, 1.54], "O61": [8.04, 5.52, 3.63], "O62": [7.35, 8.94, 10.5], "O64": [3.15, 8.6, 7.09], "O65": [7.83, 9.06, 5.12], "O68": [4.46, 6.43, 8.6], "O69": [3.24, 5.06, 6.29], "O73": [10.81, 8.88, 6.7], "O74": [8.49, 4.87, 7.38], "O75": [5.87, 7.71, 6.71], "Ta83": [8.09, 8.07, 8.78], "Ta84": [9.92, 5.67, 3.42], "Ta85": [0.75, 6.25, 1.05], "Ta87": [3.28, 9.36, 8.89], "Ta90": [4.89, 6.09, 6.69], "Ta91": [5.67, 5.56, 9.76], "Ta96": [10.4, 2.21, 4.43], "Ta98": [10.33, 4.74, 7.11], "Ta99": [0.47, 7.74, 8.93], "Ta100": [9.55, 8.2, 5.45], "Ta102": [2.33, 5.78, 4.59], "Ta103": [6.27, 9.54, 6.09], "Bi105": [1.96, 3.35, 7.37]}}, {"charge": "−1", "unpaired_electrons": 1, "carriers": "on or beside the defect", "formation_energy_in_r2scan_ev": 9.53, "correction_included_in_hse06_ev": 0.04, "bonds_of_the_added_Bi": "O at 2.15, O at 2.19, O at 2.31, O at 2.38, O at 2.52 Å", "atoms_with_most_spin": [{"atom": "O54", "spin": 0.82, "from_the_added_atom_angstrom": 2.8, "bonds": "Ta at 1.98 Å"}, {"atom": "O26", "spin": 0.18, "from_the_added_atom_angstrom": 2.5, "bonds": "Ta at 1.96, Ta at 1.97, Bi at 2.52 Å"}], "unpaired_electrons_tried_in_either_method": [1], "starts": {"HSE06": 1, "r²SCAN": 24}, "largest_force_ev_per_angstrom": 0.011, "relaxed_positions_of_atoms_that_moved_over_0.15_angstrom": {"O2": [3.31, 1.57, 7.08], "O6": [4.75, 9.52, 4.99], "O9": [0.01, 4.03, 8.28], "O10": [9.56, 7.75, 3.41], "O12": [9.83, 8.35, 9.4], "O17": [3.18, 0.14, 9.29], "O20": [6.0, 4.82, 7.93], "O21": [6.55, 0.81, 9.29], "O23": [10.01, 6.31, 5.32], "O25": [3.98, 6.95, 5.1], "O26": [0.84, 5.02, 5.75], "O27": [10.14, 3.72, 3.51], "O29": [2.84, 3.77, 9.14], "O30": [0.05, 6.61, 7.72], "O35": [7.26, 9.57, 7.92], "O36": [0.34, 6.74, 10.56], "O38": [0.78, 5.9, 3.09], "O40": [1.59, 7.43, 4.97], "O42": [2.43, 9.41, 3.41], "O43": [8.66, 7.57, 7.05], "O45": [2.34, 7.73, 9.29], "O48": [7.38, 6.48, 9.39], "O49": [4.74, 10.39, 7.69], "O50": [6.99, 0.28, 6.35], "O51": [6.74, 3.87, 10.34], "O52": [0.48, 8.16, 1.63], "O54": [2.03, 3.72, 4.46], "O56": [10.12, 5.72, 1.57], "O61": [8.06, 5.47, 3.62], "O62": [7.36, 8.97, 10.49], "O64": [3.15, 8.59, 7.09], "O65": [7.82, 9.06, 5.15], "O68": [4.52, 6.43, 8.64], "O69": [3.31, 5.07, 6.41], "O70": [5.71, 2.43, 7.37], "O75": [5.89, 7.73, 6.75], "Ta80": [2.83, 3.35, -0.26], "Ta83": [8.12, 8.07, 8.77], "Ta84": [9.95, 5.6, 3.45], "Ta85": [0.79, 6.21, 1.1], "Ta87": [3.29, 9.33, 8.88], "Ta90": [4.94, 6.09, 6.72], "Ta91": [5.73, 5.56, 9.78], "Ta98": [10.46, 4.75, 7.07], "Ta99": [0.46, 7.77, 9.02], "Ta102": [2.34, 5.67, 4.65], "Ta103": [6.24, 9.56, 6.12], "Bi105": [2.01, 3.33, 7.21]}}, {"charge": "−2", "unpaired_electrons": 0, "carriers": "on or beside the defect", "lowest_of_the_charges_tried_at_fermi_levels": "above 2.17 eV", "formation_energy_in_r2scan_ev": 10.27, "correction_included_in_hse06_ev": 0.12, "bonds_of_the_added_Bi": "O at 2.07, O at 2.08, O at 2.25 Å", "other_minima": [{"uncorrected_energy_over_this_in_hse06_ev": 0.39, "unpaired_electrons": 0}], "unpaired_electrons_tried_in_either_method": [0, 2], "starts": {"HSE06": 2, "r²SCAN": 39}, "largest_force_ev_per_angstrom": 0.021, "relaxed_positions_of_atoms_that_moved_over_0.15_angstrom": {"O1": [6.4, 0.85, 3.31], "O2": [3.07, 1.91, 7.32], "O3": [4.22, 4.87, 0.01], "O4": [5.97, 4.95, 5.5], "O5": [0.83, 10.59, 2.11], "O6": [4.87, 9.42, 4.97], "O7": [9.04, 10.82, 2.16], "O9": [-1.47, 6.6, 8.76], "O10": [9.61, 7.84, 3.41], "O12": [9.98, 8.74, 9.31], "O13": [4.01, 9.85, 1.15], "O14": [8.59, 11.04, 9.59], "O17": [3.11, 0.16, 9.36], "O18": [5.47, 1.5, 1.02], "O19": [4.53, 2.31, 10.02], "O20": [5.73, 4.6, 7.88], "O22": [9.71, -0.26, 6.98], "O23": [10.18, 6.37, 5.29], "O24": [10.48, 3.48, 6.29], "O25": [4.0, 6.88, 4.99], "O26": [-0.56, 3.92, 8.87], "O27": [10.16, 3.91, 3.52], "O28": [6.87, 10.17, 12.28], "O30": [0.59, 6.19, 7.53], "O31": [8.17, 2.16, 7.71], "O32": [9.36, 8.77, 0.88], "O33": [1.13, 9.77, 8.48], "O34": [7.53, 3.08, 5.06], "O35": [7.26, 9.41, 7.94], "O36": [0.42, 6.88, 10.48], "O37": [0.83, 1.75, 3.28], "O38": [0.78, 6.0, 3.05], "O39": [9.34, 1.54, 4.05], "O40": [1.63, 7.37, 4.99], "O42": [2.47, 9.4, 3.43], "O43": [8.67, 7.67, 6.94], "O45": [2.22, 7.76, 9.16], "O48": [7.19, 6.43, 9.26], "O49": [4.52, 10.5, 7.67], "O50": [6.99, 0.09, 6.3], "O51": [6.72, 3.82, 10.33], "O52": [0.49, 8.22, 1.66], "O54": [1.36, 4.0, 4.68], "O55": [5.57, 6.91, 11.07], "O56": [10.09, 5.82, 1.52], "O57": [8.0, 1.32, 0.55], "O58": [3.28, 0.79, 3.69], "O59": [7.63, 3.14, 2.47], "O60": [0.58, 1.13, 5.58], "O61": [8.05, 5.64, 3.73], "O62": [7.5, 8.78, 10.47], "O63": [5.04, 3.18, 3.72], "O64": [3.26, 8.5, 7.05], "O65": [7.92, 9.03, 4.97], "O66": [10.59, -0.1, -0.09], "O68": [4.42, 6.37, 8.57], "O69": [3.11, 5.05, 6.28], "O70": [5.61, 2.21, 7.11], "O71": [10.76, 9.79, 4.39], "O72": [1.82, 9.81, 10.98], "O73": [11.03, 8.65, 6.81], "O74": [8.28, 4.76, 7.34], "O75": [5.92, 7.54, 6.65], "Ta76": [8.61, 10.3, 11.35], "Ta77": [4.57, 1.75, 2.72], "Ta79": [6.73, 4.3, 3.75], "Ta80": [2.78, 3.36, -0.19], "Ta81": [3.09, 8.64, 5.21], "Ta83": [8.34, 7.91, 8.84], "Ta84": [9.93, 5.75, 3.42], "Ta86": [8.1, 0.29, 7.86], "Ta87": [3.24, 9.36, 8.81], "Ta88": [5.56, 8.86, 0.41], "Ta90": [4.82, 6.03, 6.69], "Ta91": [5.67, 5.47, 9.69], "Ta93": [7.02, 3.45, 6.81], "Ta94": [10.32, 9.32, 2.42], "Ta96": [10.9, 2.6, 4.66], "Ta97": [8.05, 1.32, 2.68], "Ta98": [10.14, 4.84, 7.75], "Ta99": [0.36, 7.68, 8.71], "Ta100": [9.69, 8.19, 5.47], "Ta101": [1.49, 0.13, 3.97], "Ta103": [6.43, 9.33, 6.04], "Bi105": [1.84, 3.59, 7.42]}}, {"charge": "−3", "unpaired_electrons": 1, "carriers": "on or beside the defect", "formation_energy_in_r2scan_ev": 14.24, "correction_included_in_hse06_ev": 0.33, "bonds_of_the_added_Bi": "O at 2.12, O at 2.27, O at 2.29 Å", "atoms_with_most_spin": [{"atom": "Ta98", "spin": 0.32, "from_the_added_atom_angstrom": 3.0, "bonds": "O at 1.74, O at 1.96, O at 2.04, O at 2.05, O at 2.10 Å"}, {"atom": "Bi105", "spin": 0.21}], "other_minima": [{"uncorrected_energy_over_this_in_hse06_ev": -0.34, "unpaired_electrons": 1, "carriers": "some trapped elsewhere in the film"}, {"uncorrected_energy_over_this_in_hse06_ev": 0.49, "unpaired_electrons": 1}], "unpaired_electrons_tried_in_either_method": [1], "starts": {"HSE06": 3, "r²SCAN": 46}, "largest_force_ev_per_angstrom": 0.035, "relaxed_positions_of_atoms_that_moved_over_0.15_angstrom": {"O1": [6.38, 0.85, 3.29], "O2": [3.07, 1.73, 7.23], "O3": [4.21, 4.89, -0.03], "O4": [5.96, 5.0, 5.48], "O5": [0.84, 10.59, 2.1], "O6": [4.84, 9.46, 4.98], "O7": [9.05, 10.83, 2.13], "O9": [-1.43, 6.64, 8.79], "O10": [9.55, 7.87, 3.4], "O12": [9.99, 8.81, 9.31], "O13": [4.01, 9.82, 1.13], "O14": [8.63, 11.08, 9.6], "O15": [4.75, 9.06, 9.96], "O17": [3.17, 0.11, 9.38], "O18": [5.44, 1.45, 0.99], "O19": [4.53, 2.34, 9.98], "O20": [5.8, 4.67, 7.85], "O22": [9.74, -0.14, 6.99], "O23": [10.18, 6.41, 5.27], "O24": [10.44, 3.36, 6.32], "O25": [4.0, 6.9, 4.98], "O26": [-0.48, 3.98, 8.93], "O27": [10.12, 3.94, 3.57], "O28": [6.9, 10.15, 12.3], "O29": [2.59, 3.98, 9.22], "O30": [0.62, 6.4, 7.55], "O31": [8.17, 2.22, 7.78], "O32": [9.39, 8.78, 0.85], "O33": [1.17, 9.77, 8.46], "O34": [7.51, 3.09, 5.06], "O35": [7.31, 9.45, 7.93], "O36": [0.43, 6.92, 10.54], "O37": [0.8, 1.75, 3.26], "O38": [0.76, 5.99, 3.06], "O39": [9.31, 1.53, 4.03], "O40": [1.62, 7.38, 4.97], "O42": [2.48, 9.4, 3.42], "O43": [8.67, 7.65, 6.94], "O45": [2.29, 7.81, 9.26], "O48": [7.21, 6.45, 9.26], "O49": [4.6, 10.46, 7.63], "O50": [7.0, 0.17, 6.32], "O51": [6.71, 3.83, 10.32], "O52": [0.5, 8.21, 1.71], "O54": [1.33, 4.02, 4.7], "O55": [5.61, 6.9, 11.08], "O56": [10.09, 5.82, 1.53], "O57": [7.99, 1.32, 0.54], "O58": [3.27, 0.8, 3.65], "O59": [7.61, 3.14, 2.46], "O60": [0.61, 1.14, 5.56], "O61": [8.01, 5.66, 3.7], "O62": [7.52, 8.8, 10.46], "O63": [5.03, 3.19, 3.73], "O64": [3.24, 8.47, 7.05], "O65": [7.87, 9.07, 5.04], "O66": [10.62, -0.08, -0.09], "O68": [4.41, 6.36, 8.57], "O69": [3.1, 5.08, 6.28], "O70": [5.63, 2.28, 7.18], "O71": [10.74, 9.82, 4.35], "O72": [1.8, 9.81, 11.0], "O73": [10.97, 8.76, 6.76], "O74": [8.39, 4.78, 7.24], "O75": [5.89, 7.6, 6.68], "Ta76": [8.63, 10.31, 11.33], "Ta77": [4.55, 1.78, 2.69], "Ta79": [6.7, 4.3, 3.76], "Ta80": [2.8, 3.38, -0.27], "Ta81": [3.08, 8.66, 5.2], "Ta83": [8.38, 7.91, 8.82], "Ta84": [9.89, 5.78, 3.43], "Ta85": [0.74, 6.27, 1.01], "Ta87": [3.29, 9.34, 8.8], "Ta88": [5.58, 8.85, 0.41], "Ta90": [4.82, 6.07, 6.69], "Ta91": [5.7, 5.48, 9.68], "Ta93": [7.09, 3.51, 6.83], "Ta94": [10.33, 9.33, 2.41], "Ta96": [10.87, 2.6, 4.67], "Ta97": [8.03, 1.32, 2.66], "Ta98": [10.28, 4.87, 7.77], "Ta99": [0.39, 7.75, 8.82], "Ta100": [9.65, 8.23, 5.46], "Ta101": [1.48, 0.14, 3.95], "Ta103": [6.37, 9.43, 6.09], "Bi105": [1.74, 3.59, 7.31]}}]}